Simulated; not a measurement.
{"formula": "Ba6SnO2", "space_group": "C2/m", "property": "band gap", "method": {"name": "HSE06, without phonons or spin–orbit coupling", "program": "dft", "known_error": "In our tests HSE06 left no gap in two magnets that are measured to have one of about 1 eV or more."}, "notes": ["The calculation keeps the crystal's symmetry, so it could miss a gap that needs orbitals or charges to order, or atoms to pair."], "caution": "Some of these results are doubtful; see the notes after them.", "values": {"band_gap_eV": 0.0}, "structure": {"cell": {"a": 15.13, "b": 5.637, "c": 10.974, "beta": 128.05}, "sites": [["Ba", "4i", 0.009, 0, 0.3221], ["Ba", "4i", 0.2871, 0, 0.1337], ["Ba", "4i", 0.3363, 0, 0.7799], ["Sn", "2a", 0, 0, 0], ["O", "4i", 0.1989, 0, 0.8437]], "relaxed_in": "r²SCAN+rVV10", "starting_structure": "a calculated one from the Alexandria database"}, "ground_state": {"method": "r²SCAN+rVV10", "program": "dft", "energy_above_hull_meV_per_atom": 110, "band_gap_eV": 0.0, "band_gap_with_spin_orbit_eV": 0.0, "magnetic_order": "ferromagnetic", "kind_of_order_is_decided_in_this_method": false}, "notes_on_the_results": {"notes": ["Neither spin has a gap at the Fermi level in HSE06.", "HSE06's run for the gap ends with other moments than the ground state's: the net moment per formula unit goes from 1.69 to 0.12 μB.", "The remaining notes are on the crystal's structure and ground state.", "The magnetic order is undecided, since no order with opposed spins was tried. DFT often gives a metal weak moments that the real one lacks, so this one's may not be real."]}, "run_times": {"this_property": ["HSE06 single point with band energies (9 atoms, 45 k-points, bands at 12 k-points, spin-polarised): 13 min on 16 vCPUs (AMD EPYC)."]}}